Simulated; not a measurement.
{"formula": "BaCu3In3", "space_group": "Pmmn", "property": "optical response and colour of a metal", "method": {"name": "r²SCAN", "program": "dft", "known_error": "In our tests on 21 metals, its reflectance near 633 nm missed the measured one by 4 percentage points in the median, but by 19 to 28 in copper, TiN and AuAl₂, and in an earlier test by 38 in VN."}, "notes": ["The spectrum is that of independent particles, without local fields or spin–orbit coupling. The free electrons' damping isn't calculated, but taken as 0.1 eV. The transitions between bands are smeared by 0.1 eV, and their lifetimes, which would smooth peaks and dips, are left out.", "A reflectance is a flat surface's at normal incidence, and the colour is that of its mirror reflection in daylight. They and ε are means over polarisations. The film is free-standing and has that mean ε, and the sunlight is AM1.5G. The sphere is far smaller than the wavelength, and a value for a range is a mean over photon energy. The dip is the lowest clear local minimum from 390 to 750 nm, and its place is only rough.", "r²SCAN puts the filled d bands of Cu too high, so any transitions from them begin too low, in a true metal by some tenths of an eV.", "The lowest plasmon is taken as the first energy at which ε₁ rises through zero with an ε₂ under 2, or under 5 if that zero is sharp. The strongest peak of energy loss can lie far higher. Over 8 eV ε₁ often grazes zero, so the plasmon can be many eV wide, and another zero could have counted. Its energy hasn't been tested against measurement."], "values": {"unscreened_plasma_energy_of_free_electrons_eV": 4.15, "least_unscreened_plasma_energy_over_polarisations_eV": 3.2, "polarisation_of_plasmon_and_onset": "along a", "lowest_plasmon_eV": 11.11, "interband_onset_eV": null, "reflectance_percent": {"450 nm": 56, "550 nm": 53, "633 nm": 64, "650 nm": 67}, "permittivity_at_633_nm": {"ε1": -8.7, "ε2": 13}, "dip_in_reflectance": {"wavelength_nm": 550, "reflectance_percent": 53}, "interband_ε2": {"0.5 eV": 106, "0.75 eV": 71, "1 eV": 49, "1.25 eV": 35, "1.5 eV": 26, "2 eV": 12, "3 eV": 13, "5 eV": 4.6}, "plasmonic_quality_−ε1/ε2_at_633_nm": 0.69, "colour_CIELAB": {"L*": 79, "a*": 5, "b*": -1, "C*": 5}, "sunlight_absorbed_by_an_opaque_piece_percent": 33, "daylight_through_a_10_nm_film_percent": 29, "width_of_hyperbolic_range_eV": 0.0, "absorption_of_a_small_sphere_in_water_um2_per_um3": {"400 to 700 nm": 17, "700 to 1350 nm": 3.9}, "mean_interband_ε2_from_800_to_2500_nm": 53}, "structure": {"origin_choice": 2, "cell": {"a": 4.418, "b": 7.678, "c": 8.78}, "sites": [["Ba", "2a", 0.25, 0.25, 0.2297], ["Cu", "2b", 0.25, 0.75, 0.4494], ["Cu", "4e", 0.25, 0.0271, 0.9277], ["In", "2b", 0.25, 0.75, 0.1302], ["In", "4e", 0.25, 0.0572, 0.6194]], "relaxed_in": "r²SCAN", "starting_structure": "a guess, made by putting other elements into a structure that a learned potential had relaxed, and scaling its cell"}, "ground_state": {"method": "r²SCAN", "program": "dft", "energy_above_hull_meV_per_atom": 114, "magnetic_order": "none"}, "notes_on_the_results": {"notes": ["The free electrons' plasma energy is 4.15 eV (5.0 along a, 4.0 along b and 3.2 along c). The plasmon is given for light polarised along a, where the crystal conducts best. With the transitions between bands, the lowest plasmon lies at 11.11 eV, where that polarisation's ε₁ rises through zero and ε₂, with the free electrons' part, is 0.64.", "Up to 8 eV, the mean ε₂ of the transitions between bands has a local peak of 16 at 2.4 eV. For light polarised along a, the ε₂ of the transitions between bands is already over 1 at 0.3 eV, the lowest energy that is looked at, so no onset is given. A clear window, in which it stays under 1 just above the plasmon, is looked for only where the plasmon lies under 5 eV.", "At 633 nm, by axis, ε is −7.9 + 13i along a, −6.9 + 14i along b and −12 + 11i along c. Depending on the polarisation, it reflects 62% along a, 60% along b and 70% along c, a contrast of 10 points.", "The absorption of a small sphere of it in water has no strong, clear peak between 0.5 and 5 eV, but rises to 115 μm² per μm³ by 5 eV. The sphere's plasmon needs ε₁ near −3.5 and a small ε₂."]}, "run_times": {"this_property": ["r²SCAN single point with independent-particle optics (14 atoms, 224 k-points, 112-point k-mesh for the optics, 203 bands, k·p interpolation between the k-points): 3.8 min on 4 vCPUs (Intel Xeon)."]}}